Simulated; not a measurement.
{"title": "H₂O forming from OH and a neighbouring OH, on bare monoclinic WO₃(001) (after 2 HCl)", "sort": "an anion's removal by a neighbour's proton", "process": "chemical etching, by neutral molecules or atoms in a vacuum, with no ions, light or solvent", "equation": "*OH + *OH → *O + H₂O(g)", "notation": "A star marks an atom that is bound to the rest of the solid, a dot a dangling bond, and (g) one molecule or atom in the gas.", "surface": "bare monoclinic WO₃(001). The surface had already been through *W + *O + HCl(g) → *W–Cl + *O–H. Then came *W + *O + HCl(g) → *W–Cl + *O–H. Each earlier step gave the lowest such product that a search found, whatever its barrier. Their halogens were then tried in other places nearby, which gave no form over 0.1 eV lower.", "series": [{"series": "An anion takes a neighbour's proton and leaves (the earlier steps: 2 × HCl)", "what_changes": "the surface and its site", "here": "bare monoclinic WO₃(001); OH"}], "method": {"slab": "The slab was cut from the bulk crystal, with 4 layers of octahedra, of which the lowest 2 are held. Half of the outer W keep their upright O. Its back is bare and relaxed. For this record DFT relaxed all but the 64 held atoms of the slab's 132 (W₃₂H₂O₉₆Cl₂), in a periodic cell of 10.42 by 10.42 Å at 90° (1.08 nm²) that is 30 Å high.", "dft": "Plane-wave PAW DFT, with a cutoff of 540 eV (around which the plane waves fade out), a 2×2 mesh of k-points shifted from Γ by 0.5 and 0.5 of a step, Gaussian smearing of 0.01 eV and a dipole correction. Each gas is one molecule in a box, at the same cutoff. Structures were converged on r²SCAN+rVV10's own forces, to 0.03 eV/Å unless a doubt says otherwise, by our optimiser, in which a learned potential only chooses the next point. Each energy is then a single point with a search for lower electronic states, magnetic ones included. The values in HSE06-D3(BJ), rev-vdW-DF2, RPBE and ωB97M-V are such single points on r²SCAN+rVV10's structures, and not those methods' own minima or saddles. RPBE has no dispersion term, so can put a state that dispersion binds, as it does a large adsorbed molecule, far too high.", "search": "Paths were searched with the potential PET-MAD (PET-MAD-S 1.6, learned from r²SCAN without spin), with D3(BJ) added. From 2 choices of reacting atoms it relaxed 288 poses with the bonds half made, tried to climb from 10 of them to saddles, and drove the bonds from 30 other starts, and found 40 paths, repeats included. 3 of the lowest paths were then tried in DFT. A path, or another reaction altogether, may exist. Beside those counts, a second search from 26 new starts, with another learned potential, offered DFT two further paths. The lowest product was also sought by a second search, from new starts. DFT also relaxed another form of the surface before the step, which a separate search for this surface's adsorbed forms had reached.", "zero_point_terms": "They are harmonic, from the vibrations of 15 atoms at and around the reacting bonds, with all the others held.", "warnings": "The optimiser's points go through the program's interface for dynamics, which can warn of a trajectory's energy whenever the search jumps to an unrelated structure. A real change of electronic state at a given structure shows against its single point, and is then listed as a doubt."}, "known_errors": ["This sort of step hasn't been checked against measurements. Where 17 saddles from the same search were set against experiments, mostly for small molecules on silicon and metals, r²SCAN+rVV10's energy from the gas was off by 0.38 eV on average (70% of their mean size), and too low in 16.", "In a random 44 steps with a whole barrier, a harder search from another seed moved that by a mean 0.04 eV (3%), and lowered no highest saddle by over 0.05 eV, but in two it found only a barrier 0.3 or 0.5 eV (5 or 48%) higher. Of eight with a partial or stray path, it lowered one by 1.05 eV (75% of those barriers' mean). Of 11 with no barrier, it gave a saddle in one. ", "Energies are electronic ones, extrapolated to no smearing, with no zero-point, thermal or entropy terms and no spin–orbit coupling. They hold for this slab and coverage, and the slab's size wasn't varied for this case.", "A surface that earlier steps prepared may not be in its lowest form. "], "doubts": ["The crystal's relaxed lattice is up to 2.5% from the measured one (Acta Cryst. B 25, 1420), and the slab's W planes lie 3 to 4% further apart than in that relaxed crystal.", "Some of these results are doubtful; see the notes after them."], "reacting_bonds": {"mechanism_searched": "A proton moves from OH to OH, which leaves as H₂O.", "where_the_product's_search_began": "directly", "bonds_to_form": ["O124–H130"], "bonds_to_break": ["O125–H130"], "bonds_free_to_break_or_stay": ["O124–W108", "O124–W118"]}, "outcome": "No path for this step was found, so the barrier is unknown. The search ended thus: “The search hadn't ended after 540 DFT calculations.” The product is the lowest that a separate search with the potential found, relaxed by DFT. That was the first search's, and a lower one was then found.", "values": [{"quantity": "barrier", "definition": "No path was found.", "eV": null}, {"quantity": "reaction energy"}, {"quantity": "reaction energy to the lowest product found"}, {"quantity": "reaction energy, from a lower form of the surface"}], "notes": ["HSE06-D3(BJ)'s values are less sure, since the program warned of the surface before the step and the surface after the step (dispersion reference change).", "D3's coefficients for W switch near these structures, by a step of about 0.15 eV for each such atom, so HSE06-D3(BJ)'s values, and any that build on them, are less sure."], "states": {"about": "All of these are r²SCAN+rVV10's, unless a key names another method. An atom's number is its place in the cell, and a bonded neighbour is any atom within about 1.3 times the sum of the covalent radii, which at a saddle can be a mere contact. Energies count from the surface before the step, with any arriving gas far away. Stiff vibrations are the harmonic ones above 1300 cm⁻¹, of the atoms around the reacting bonds alone. A slab's gap and edges are those of the whole thin slab at its k-points, surface states and underside included, so they aren't the material's own. Those points omit Γ, so they can overstate even the slab's gap, and serve only to compare states. Where a molecule has no bound empty level, its LUMO is a state of its box. The dipole is the whole cell's, and is positive where its positive end is on top.", "in_order": [{"state": "the surface before the step", "is": "a minimum", "energy_eV": 0.0, "lengths_Å": {"O124–H130": 3.19, "O125–H130": 1.02, "O124–W108": 2.09, "O124–W118": 2.04}, "stiff_vibrations_per_cm": [2716, 3529], "bonded_neighbours_Å": {"W108": "O96 1.77, O102 1.81, O122 1.86, O106 1.95, O124 2.09, Cl131 2.44", "W118": "O104 1.78, O125 1.82, O101 1.83, O119 2.00, O124 2.04, O100 2.05", "O124": "H132 0.98, W118 2.04, W108 2.09", "O125": "H130 1.02, W118 1.82", "H130": "O125 1.02"}, "bader_charges_e": {"W108": 3.1, "W118": 3.18, "O124": -1.23, "O125": -1.07, "H130": 0.63}, "gap_eV": {"r²SCAN+rVV10": 1.35, "HSE06-D3(BJ)": 2.1}, "band_edges_from_the_vacuum_eV": {"r²SCAN+rVV10": {"highest_filled": -8.12, "lowest_empty": -6.78}, "HSE06-D3(BJ)": {"highest_filled": -8.75, "lowest_empty": -6.65}}, "dipole_e_Å": -0.29, "angles_deg": {"W108–O124–W118": 145}}, {"state": "the surface after the step", "is": "a minimum", "bonded_neighbours_Å": {"W108": "O96 1.72, O102 1.78, O122 1.83, O106 1.92, Cl131 2.45", "W118": "O125 1.69, O104 1.81, O101 1.85, O119 1.96, O100 2.29, Cl131 2.57", "O125": "W118 1.69"}, "bader_charges_e": {"W108": 3.0, "W118": 3.01, "O125": -0.79}, "gap_eV": {"r²SCAN+rVV10": 1.38, "HSE06-D3(BJ)": 2.12}, "band_edges_from_the_vacuum_eV": {"r²SCAN+rVV10": {"highest_filled": -8.05, "lowest_empty": -6.67}, "HSE06-D3(BJ)": {"highest_filled": -8.65, "lowest_empty": -6.53}}, "dipole_e_Å": -0.23, "other_bonds_since_the_reactants": "W118–Cl131 formed"}, {"state": "the leaving gas", "is": "a molecule of H₂O", "lengths_Å": {"O124–H130": 0.96}, "stiff_vibrations_per_cm": [1642, 3812, 3913], "bonded_neighbours_Å": {"O124": "H130 0.96, H132 0.96", "H130": "O124 0.96"}, "bader_charges_e": {"O124": -1.14, "H130": 0.57}, "homo_lumo_gap_eV": {"r²SCAN+rVV10": 7.22, "HSE06-D3(BJ)": 7.97}}]}, "structures": {"about": "Positions in Å of the reacting groups and the atoms that hold them, with the vacuum along +z. The minima and saddles are r²SCAN+rVV10's. The slab is periodic in its plane, so two bonded atoms may be printed a cell apart.", "the surface before the step": "O96 3.90 0.84 17.78; O100 1.67 -1.24 17.83; O101 0.53 -3.22 19.33; O102 5.82 2.05 19.37; O104 3.22 -2.75 19.35; O106 5.40 -0.58 19.54; W108 4.32 1.04 19.48; W118 1.72 -1.90 19.78; O119 0.18 -0.63 20.01; O122 3.16 2.47 19.82; O124 2.72 -0.15 20.09; O125 1.85 -2.25 21.56; H130 2.65 -2.78 21.89; Cl131 4.55 0.96 21.92; H132 2.70 0.06 21.05", "the surface after the step": "O96 3.77 0.80 17.77; O100 1.70 -1.25 17.85; O101 0.48 -3.27 19.13; O102 5.78 2.03 19.29; O104 3.18 -2.75 19.49; O106 5.41 -0.50 19.66; W108 4.30 1.04 19.39; W118 1.59 -2.05 19.99; O119 0.26 -0.61 19.98; O122 3.21 2.41 19.92; O125 1.38 -2.63 21.57; Cl131 2.95 -0.15 21.05"}, "notes_on_the_results": {"doubts": ["The program warned of the lowest product in HSE06-D3(BJ) (dispersion reference change)."]}, "run_times": ["search for the lowest product with the learned potential PET-MAD and D3(BJ), 3 runs (130 to 132 atoms): 434 to 660 s each on 16 vCPUs (AMD EPYC, Intel Xeon).", "r²SCAN+rVV10 relaxation, with the learned potential PET-MAD choosing the steps, 16 runs (128 to 132 atoms): 108 to 763 s each on 16 vCPUs (AMD EPYC, AMD EPYC 9755, Intel Xeon).", "r²SCAN+rVV10 single point, with a search for lower electronic states, 18 runs (128 to 132 atoms): 206 to 783 s each on 16 vCPUs (AMD EPYC, AMD EPYC 9755, AMD EPYC 9R45, Intel Xeon, Intel Xeon 6975P-C, Intel Xeon Platinum 8488C).", "r²SCAN+rVV10 relaxation of a molecule in the DFT code, with the learned potential PET-MAD choosing the steps, 2 runs (2 to 3 atoms): 11 to 18 s each on 8 vCPUs (AMD EPYC).", "r²SCAN+rVV10 single point of a molecule in the DFT code, with a search for lower electronic states, 2 runs (2 to 3 atoms): 15 s each on 8 vCPUs (AMD EPYC).", "relaxations with the learned potential PET-MAD and D3(BJ), 3 runs (129 to 132 atoms): 372 to 771 s each on 8 vCPUs (AMD EPYC, Intel Xeon).", "search for the step's paths with the learned potential PET-MAD and D3(BJ), 2 runs (132 atoms): 1,218 to 3,046 s each on 16 vCPUs (AMD EPYC).", "starts for a second search with the learned potential PET-MAD and D3(BJ), 2 runs (132 atoms): 266 to 506 s each on 8 vCPUs (AMD EPYC, Intel Xeon).", "searches for saddles and their ends with a learned potential, and not DFT, 2 runs (132 atoms): 15 to 26 s each on one shared H100.", "single points on a second search's paths with the learned potential PET-MAD and D3(BJ), 2 runs (132 atoms): 199 to 239 s each on 4 vCPUs (AMD EPYC).", "r²SCAN+rVV10 search for saddles and their ends in the DFT code, with the learned potential PET-MAD choosing the steps, 2 runs (132 atoms): 12,697 to 14,546 s each on 16 vCPUs (AMD EPYC).", "first guesses at the step's saddles with the learned potential PET-MAD and D3(BJ) (132 atoms): 614 s on 16 vCPUs (AMD EPYC).", "relaxations with a learned potential, and not DFT (129 atoms): 11 s on one shared H100.", "checks of the proposed structures with the learned potential PET-MAD and D3(BJ) (132 atoms): 90 s on 8 vCPUs (AMD EPYC).", "rev-vdW-DF2 single point, with a search for lower electronic states, 4 runs (129 to 132 atoms): 148 to 293 s each on 16 vCPUs (AMD EPYC 9755, Intel Xeon, Intel Xeon 6975P-C, Intel Xeon Platinum 8488C).", "RPBE single point, with a search for lower electronic states, 4 runs (129 to 132 atoms): 120 to 349 s each on 16 vCPUs (AMD EPYC, AMD EPYC 9755, Intel Xeon).", "HSE06-D3(BJ) single point, with a search for lower electronic states, 4 runs (129 to 132 atoms): 34 to 37 s each on one H100.", "ωB97M-V single point, with a search for lower electronic states, 4 runs (129 to 132 atoms): 88 to 98 s each on one H100.", "rev-vdW-DF2 single point of a molecule in the DFT code, with a search for lower electronic states (3 atoms): 147 s on 8 vCPUs (Intel Xeon).", "RPBE single point of a molecule in the DFT code, with a search for lower electronic states (3 atoms): 9 s on 8 vCPUs (AMD EPYC 9755).", "HSE06-D3(BJ) single point of a molecule in the DFT code, with a search for lower electronic states (3 atoms): 123 s on 8 vCPUs (Intel Xeon).", "ωB97M-V single point of a molecule in the DFT code, with a search for lower electronic states (3 atoms): 214 s on 8 vCPUs (Intel Xeon).", "r²SCAN+rVV10 force constants by finite differences in the DFT code, 2 runs (129 to 132 atoms): 1,291 to 1,847 s each on 16 vCPUs (AMD EPYC).", "r²SCAN+rVV10 force constants by finite differences in the DFT code (3 atoms): 73 s on 8 vCPUs (Intel Xeon)."]}